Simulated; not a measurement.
{"reaction": "[LaF₂(H₂O)₆]⁺ ⇌ [LaF₂(OH)(H₂O)₄] + H₂O + H⁺", "what": "Loss of a proton from La(III) with 2 × fluoride, at a net charge of +1", "ligand": {"name": "fluoride", "as_a_neutral_molecule": "HF", "SMILES_without_its_movable_protons,_and_with_its_donors_numbered": "[F-:1]"}, "about": "An equilibrium in water at 25 °C and infinite dilution, of the sort that decides what wet etches, cleans and polishes dissolve and keep in solution. A complex here has one central atom, and is given in its lowest form found, with whatever number of bound waters that has. Ions and ligands are crossed to fill series, so many of these species would really precipitate, polymerise or react further, or form too slowly to be seen, and none of that is considered.", "series": ["Loss of a proton from M(III) with 2 × fluoride, at a net charge of +1", "Loss of a proton from La(III) with 2 × L, at a net charge of +1", "Loss of a proton from La(III) with n × fluoride, at a net charge of +3 − n", "Loss of a proton from La(III) with 2 × fluoride, at a net charge of q"], "method": {"solvent": "There are two models of the water, both inside a continuum. The fuller one gives each solute 12 explicit outer waters, beyond any that are bound to its centre. The other has no outer waters. The continuum has no hydrogen bonds, and hydrates small or highly charged ions too weakly, so without outer waters a reaction that neutralises charge is often too favourable by many powers of ten.", "structures": "The learned potential OrbMol-v2, with a cheap continuum and corrections from DFT, searched the number of bound waters, the donors, the protons' places, the shape and the conformation. The lowest forms were then relaxed in B3LYP-D4 by PySCF, in C-PCM water with SMD's radii, with def2-SVP on H to F, def2-TZVP on heavier atoms (less the main groups' f functions), and diffuse functions on N, chalcogens and halogens. They were ranked by their free energy in ωB97M-V, the main method, less 8 kJ/mol for each bound water, which is our estimate of its gain from outer waters. The lowest was given outer waters, as were any close second and any likely form with one or two more bound waters, which may last only among outer ones. The lowest of those was then taken, by that method and the potential's vibrations, or by DFT's own where those were in doubt. It's used in every method. The model with no outer waters uses the form from which that cluster was begun, which needn't be its own lowest. Except under its clusters, a species is described below as it is with no outer waters.", "outer_waters": "The learned potential searched about 250 arrangements of the outer waters on that form, and B3LYP-D4 relaxed the whole of the likeliest cluster in which the solute keeps its protons and ligands. Its vibrations are from one-sided differences of DFT's forces, less the potential's estimate of their anharmonic error. A solute X has the chemical potential of X(H₂O)₁₂, less that of (H₂O)₁₂ at a twelfth of the liquid's concentration. One minimum so stands for the liquid's many arrangements. Bound waters may come off as it relaxes, which leaves more than 12 outer ones, and those further ones are subtracted at water's own chemical potential. The solute's conformation isn't searched again among the waters, so it may keep an inner hydrogen bond that they would really open. A free ligand, or an ion with only water's ligands, usually has the mean of two or three independent searches. Any CCSD(T) value with outer waters is ωB97M-V's, plus what CCSD(T) changes in the reaction without them, in which each proton is for this counted as H₃O⁺ less H₂O. There is none if a species has another form among the waters.", "free_energies": "All methods share the terms for nuclear motion: a rigid rotor with B3LYP-D4's unscaled harmonic vibrations, from differences of its forces, with Grimme's free-rotor entropy for modes under about 100 cm⁻¹. Small imaginary wavenumbers, which waters' nearly free turns often give, count as real. The terms include the spin's multiplicity and the symmetry number, which for a complex and its clusters is that of its donors on the nearest ideal polyhedron, halved if it's chiral and its ligand isn't. A linear complex has the whole molecule's, if that is larger. Other forms, conformers and orbital degeneracy aren't counted. Solutes are at 1 mol/L, and water is the pure liquid.", "stand_ins": "So it searched again, with a closed-shell element standing in for the centre, for the forms and outer waters of [LaF₂(H₂O)₆]⁺, and for the forms and outer waters of [LaF₂(OH)(H₂O)₅]. DFT relaxed both results with the real element, and the second was taken if it was clearly lower or a new form.", "energies": "Final energies are single points by PySCF, in the def2-TZVPD basis with density fitting, in SMD's continuum of water at 25 °C, with SMD18's radii for Br and I and at least 2 Å for each metal. Elements past Kr have def2's scalar-relativistic core potentials, and there is no other relativity, no spin–orbit coupling and no counterpoise correction. The second continuum is C-PCM, with 1.2 times the van der Waals radii (1.32 Å for H, and at least 2.4 Å for metals) and no surface tensions. The values in a vacuum are on the same structures. There most ions with two or more negative charges don't bind their last electrons, which only the basis holds in.", "water": "With outer waters, a water molecule's chemical potential is the step from (H₂O)₁₂ to (H₂O)₁₃, by the means of about 16 searches of each. Without them, it's that of one molecule in the continuum, at 55.34 mol/L.", "protons": "With outer waters, the proton's chemical potential is calculated, as the step from (H₂O)₁₂ to H⁺(H₂O)₁₂. Without them it isn't calculated: its hydration free energy is −1112.5 kJ/mol, which Tissandier and colleagues derived from measurements (as given by Kelly, Cramer and Truhlar, J. Phys. Chem. B 111, 408).", "properties": "Charges, spins and Wiberg's bond orders are of ωB97M-V's orbitals in SMD, in intrinsic atomic orbitals that are built on the free atoms' Hartree–Fock orbitals. The frontier levels are that calculation's too, where the lowest empty one is often a diffuse state, and the dipole is about the centre of mass.", "tests": "Of 464 species that were searched again with twice the starts, 13 came out over 14 kJ/mol lower with outer waters, which is 2.5 powers of ten in a constant, and 13 as much higher. The largest fall was 25 kJ/mol. Of 925 searches of outer waters on ions that had several, 1 ended over 25 kJ/mol above their middle one, or the lower of two. Such a stray is left out, but wouldn't be noticed in a complex with a ligand, which nearly always has only one. In 189 reactions with no outer waters, ωB97M-V/def2-QZVPPD was 2.9 kJ/mol from the main method on average (4.2% of their free energies' mean size). In 189 reactions with no outer waters, ωB97M-V by Psi4 was 0.9 kJ/mol from the main method on average (1.3% of their free energies' mean size).", "runs": "The runs below include those on rival forms, whose warnings needn't apply to the forms that are used."}, "results": [{"model": "with 12 outer waters", "equation": "[LaF₂(H₂O)₆]⁺ ⇌ [LaF₂(OH)(H₂O)₄] + H₂O + H⁺", "known_error": "Against 183 pKa values of complexes and oxoacids that were measured, or follow from measured constants, ωB97M-V's values with 12 outer waters were 1.6 powers of ten off on average (26% of their mean size), with a mean error of −0.3. The other methods' average misses were: PBE0-D3(BJ) 2.2, r²SCAN-D4 2.6, CCSD(T) 2.1 (on 81). Between like-charged cases that differ only in the ion or the ligand, the 1548 changes were off by 55% of their measured mean size, and 90% of the 1221 of a power of ten or more had the right sign. Within one oxidation state, the 563 changes were off by 80% of their measured mean size, and 85% of the 362 of a power of ten or more had the right sign. The check of ωB97M-V, whose marks were 2 powers of ten, 50% and 85%, was missed. For the 50 with this case's charges, the mean error was −0.1, with a standard deviation of 2.5. Too few have this ion or this ligand to give an error for those.", "scatter": "Independent searches of one solute's outer waters scatter by about 6 kJ/mol, which here is a standard deviation of about 1.4 in the value.", "pKa": {"ωB97M-V": 12.3, "PBE0-D3(BJ)": 10.1, "r²SCAN-D4": 10.3}, "agreement": "The 3 methods agree in sign, and span 2.2, or 18% of ωB97M-V's value. They share the structures and the model of the water, whose errors aren't in that spread."}, {"model": "with no outer waters", "equation": "[LaF₂(H₂O)₆]⁺ ⇌ [LaF₂(OH)(H₂O)₅] + H⁺", "known_error": "Against 184 pKa values of complexes and oxoacids that were measured, or follow from measured constants, ωB97M-V's values with no outer waters were 3.7 powers of ten off on average (61% of their mean size), with a mean error of −1.6. The other methods' average misses were: PBE0-D3(BJ) 3.7, r²SCAN-D4 3.6, LC-ωPBE-D3(BJ) 3.8, CCSD(T) 4.3 (on 98). Between like-charged cases that differ only in the ion or the ligand, the 1583 changes were off by 91% of their measured mean size, and 87% of the 1256 of a power of ten or more had the right sign. Within one oxidation state, the 564 changes were off by 118% of their measured mean size, and 85% of the 363 of a power of ten or more had the right sign. The check of ωB97M-V, whose marks were 2 powers of ten, 50% and 85%, was missed. For the 50 with this case's charges, the mean error was −2.6, with a standard deviation of 3.1. Too few have this ion or this ligand to give an error for those.", "pKa": {"ωB97M-V": 15.8, "PBE0-D3(BJ)": 17.1, "r²SCAN-D4": 15.9, "LC-ωPBE-D3(BJ)": 18.2}, "agreement": "The 4 methods agree in sign, and span 2.4, or 15% of ωB97M-V's value. They share the structures and the model of the water, whose errors aren't in that spread.", "in_another_continuum": {"ωB97M-V in C-PCM": 15.2}}], "free_energy's_parts_kJ_per_mol": {"ωB97M-V energy in a vacuum": 1051.9, "ωB97M-V SMD solvation": 185.4, "the protons' cited hydration": -1112.5, "B3LYP-D4 nuclear motion, with spin and symmetry": -34.3, "total with no outer waters": 90.4, "ωB97M-V change to the model with outer waters": -20.4, "total with 12 outer waters": 70.1}, "species": [{"species": "[LaF₂(H₂O)₆]⁺", "spin": "singlet", "coordination_number": 8, "shape": "dodecahedral", "bonds_to_the_centre": [{"donor": "F", "B3LYP-D4_lengths_Å": [2.308, 2.309], "ωB97M-V_bond_orders": [0.52, 0.52]}, {"donor": "H₂O", "B3LYP-D4_lengths_Å": [2.687, 2.687, 2.695, 2.705, 2.722, 2.726], "ωB97M-V_bond_orders": [0.22, 0.23, 0.23, 0.21, 0.2, 0.2]}], "ωB97M-V_charges_e": {"La": 1.68, "F, on average": -0.7, "H₂O, on average": 0.12}, "most_positive_proton": {"on": "O", "ωB97M-V_charge_e": 0.424, "B3LYP-D4_bond_length_Å": 0.97}, "ωB97M-V_levels_eV": {"highest filled": -11.7, "lowest empty": 0.305}, "ωB97M-V_dipole_D": 22.26, "ωB97M-V_SMD_solvation_energy_kJ_per_mol": -523.4, "B3LYP-D4_zero_point_energy_kJ_per_mol": 370.5, "symmetry_number": 1.0, "searched": {"relaxations by the learned potential": 524, "constitutions ranked by DFT": 35, "forms that DFT began to relax": 15}, "other_forms": [{"form": "[LaF₂(H₂O)₅]⁺", "spin": "singlet", "shape": "capped trigonal prismatic", "donors": {"F": 2, "H₂O": 5}, "free_energy_above_it_with_no_outer_waters_kJ_per_mol": {"ωB97M-V": 0.8, "PBE0-D3(BJ)": -3.1, "r²SCAN-D4": 2.0, "LC-ωPBE-D3(BJ)": -3.7}}, {"form": "[LaF₂(H₂O)₄]⁺", "spin": "singlet", "shape": "octahedral", "donors": {"F": 2, "H₂O": 4}, "free_energy_above_it_with_no_outer_waters_kJ_per_mol": {"ωB97M-V": 7.8, "PBE0-D3(BJ)": 0.8, "r²SCAN-D4": 12.0, "LC-ωPBE-D3(BJ)": -1.2}}], "B3LYP-D4_harmonic_wavenumbers_cm⁻¹": "42i 34i 21i 38 42 55 66 67 70 80 87 91 96 98 100 111 130 141 151 168 181 187 195 209 214 226 233 244 247 254 254 327 334 340 342 348 350 360 366 1560 1562 1568 1569 1570 1570 3764 3764 3764 3764 3765 3766 3842 3843 3843 3843 3844 3845", "B3LYP-D4_atoms_Å": "La 0.000 0.000 0.000; F 2.098 -0.876 -0.405; F -0.240 -0.556 2.227; O 0.073 2.090 -1.687; O -2.575 -0.022 -0.828; O -0.164 -0.956 -2.543; O 1.727 1.800 1.000; O -1.297 2.123 1.114; O -0.794 -2.575 -0.034; H -1.099 -2.863 -0.909; H -1.963 1.890 1.780; H -0.643 -0.395 -3.174; H 1.291 2.635 1.233; H 0.029 2.972 -1.285; H -2.786 -0.597 -1.581; H -1.505 -2.827 0.576; H -2.964 0.838 -1.051; H -0.581 2.107 -2.404; H -1.764 2.693 0.483; H 0.690 -1.133 -2.968; H 2.479 2.053 0.443", "its_clusters_with_outer_waters": [{"hydrogen_bonds_given_to_the_outer_waters": 12, "hydrogen_bonds_taken_from_them": 8, "ωB97M-V_charge_on_them_e": 0.2, "B3LYP-D4_bonds_to_the_centre_Å": {"F": [2.399, 2.42], "H₂O": [2.63, 2.68, 2.68, 2.681, 2.724, 2.743]}, "ωB97M-V_chemical_potential_less_that_with_no_outer_waters_kJ_per_mol": -25.3}], "the_first_cluster's_B3LYP-D4_atoms_Å": "La 0.000 0.000 0.000; F 2.203 -0.897 -0.447; F 0.002 -0.768 2.272; O -0.498 2.064 -1.636; O -2.643 -0.413 -0.159; O -0.269 -0.919 -2.570; O 1.750 1.552 1.201; O -1.300 2.016 1.292; O -0.470 -2.639 -0.051; H -1.181 -2.816 -0.697; H -1.573 1.675 2.178; H -0.344 -0.190 -3.227; H 1.492 2.496 1.309; H 0.071 2.862 -1.496; H -2.791 -1.069 -0.879; H -0.833 -2.929 0.820; H -3.027 0.440 -0.463; H -0.400 1.858 -2.594; H -2.118 2.203 0.790; H 0.581 -1.357 -2.802; H 2.663 1.535 0.845; O 1.267 4.118 -1.358; H 1.168 4.880 -1.948; H 2.073 3.622 -1.676; O 4.053 0.917 -0.180; H 4.914 0.603 0.134; H 3.480 0.116 -0.303; O 2.584 0.858 -4.197; H 3.152 0.831 -4.982; H 2.613 -0.053 -3.809; O -0.095 1.268 -4.212; H 0.877 1.189 -4.383; H -0.522 1.483 -5.054; O 3.370 2.669 -2.209; H 3.102 2.057 -2.932; H 3.692 2.076 -1.493; O 2.386 -1.562 -2.941; H 2.890 -2.370 -3.117; H 2.444 -1.392 -1.962; O -1.383 -3.012 2.538; H -2.288 -2.642 2.426; H -0.821 -2.204 2.606; O -1.630 0.737 3.683; H -1.015 0.093 3.248; H -2.468 0.258 3.779; O 0.598 4.054 1.336; H -0.197 3.474 1.328; H 0.806 4.204 0.387; O -3.096 2.203 -0.828; H -3.721 2.793 -1.275; H -2.225 2.301 -1.285; O -2.463 -2.376 -2.058; H -2.996 -2.774 -2.762; H -1.709 -1.906 -2.493; O -3.802 -1.731 1.979; H -3.435 -1.172 1.253; H -4.092 -1.106 2.659"}, {"species": "[LaF₂(OH)(H₂O)₅]", "spin": "singlet", "coordination_number": 8, "shape": "distorted square antiprismatic", "bonds_to_the_centre": [{"donor": "F", "B3LYP-D4_lengths_Å": [2.307, 2.312], "ωB97M-V_bond_orders": [0.53, 0.53]}, {"donor": "OH", "B3LYP-D4_lengths_Å": [2.553], "ωB97M-V_bond_orders": [0.32]}, {"donor": "H₂O", "B3LYP-D4_lengths_Å": [2.683, 2.745, 2.75, 2.829, 2.947], "ωB97M-V_bond_orders": [0.24, 0.19, 0.19, 0.18, 0.14]}], "ωB97M-V_charges_e": {"La": 1.68, "F, on average": -0.7, "H₂O, on average": 0.06, "OH": -0.6}, "most_positive_proton": {"on": "O", "ωB97M-V_charge_e": 0.425, "B3LYP-D4_bond_length_Å": 0.97}, "ωB97M-V_levels_eV": {"highest filled": -10.125, "lowest empty": 0.389}, "ωB97M-V_dipole_D": 22.14, "ωB97M-V_SMD_solvation_energy_kJ_per_mol": -338.0, "B3LYP-D4_zero_point_energy_kJ_per_mol": 345.6, "symmetry_number": 0.5, "searched": {"relaxations by the learned potential": 264, "constitutions ranked by DFT": 20, "forms that DFT began to relax": 12}, "other_forms": [{"form": "[LaF₂(OH)(H₂O)₃]", "spin": "singlet", "shape": "octahedral", "donors": {"F": 2, "H₂O": 3, "OH": 1}, "free_energy_above_it_with_no_outer_waters_kJ_per_mol": {"ωB97M-V": -22.1, "PBE0-D3(BJ)": -22.2, "r²SCAN-D4": -12.7, "LC-ωPBE-D3(BJ)": -27.8}}, {"form": "[LaF₂(OH)(H₂O)₂]", "spin": "singlet", "shape": "trigonal bipyramidal", "donors": {"F": 2, "OH": 1, "H₂O": 2}, "free_energy_above_it_with_no_outer_waters_kJ_per_mol": {"ωB97M-V": -24.8, "PBE0-D3(BJ)": -28.3, "r²SCAN-D4": -14.7, "LC-ωPBE-D3(BJ)": -34.1}}], "B3LYP-D4_harmonic_wavenumbers_cm⁻¹": "61i 35 43 50 53 66 70 73 81 83 88 99 105 125 131 147 156 180 204 218 232 248 278 284 292 305 310 336 342 345 347 369 414 487 512 578 893 922 1563 1570 1575 1596 1610 3012 3090 3732 3760 3762 3808 3814 3823 3827 3839 3840", "B3LYP-D4_atoms_Å": "La 0.000 0.000 0.000; F -0.265 -1.275 1.905; F 0.385 -1.826 -1.365; O -0.992 2.195 -1.316; O 1.601 1.082 -1.956; O -2.612 -0.514 -0.333; O -1.164 1.869 1.958; O 2.682 -0.463 0.770; O 1.365 1.723 1.297; H 1.674 2.485 0.785; H 2.448 0.468 1.065; H 1.793 0.505 -2.712; H -1.865 2.052 -1.715; H -2.917 -0.670 -1.241; H -0.179 2.032 1.840; H 3.284 -0.351 0.019; H 0.970 1.741 -2.294; H -1.097 2.985 -0.763; H -3.218 0.155 0.023; H -1.601 2.620 1.531", "forms_compared_with_outer_waters": {"about": "Each is from its own search, and as DFT left it. Their free energies are by ωB97M-V and the learned potential's vibrations, and are unsure by about 10 kJ/mol. ", "forms": [{"form": "[LaF₂(OH)(H₂O)₄]", "spin": "singlet", "shape": "capped octahedral", "donors": {"F": 2, "H₂O": 4, "OH": 1}, "free_energy_kJ_per_mol": 0}, {"form": "[LaF₂(OH)(H₂O)₃]", "spin": "singlet", "shape": "octahedral", "donors": {"F": 2, "H₂O": 3, "OH": 1}, "free_energy_kJ_per_mol": 16}, {"form": "[LaF₂(OH)(H₂O)₅]", "spin": "singlet", "shape": "square antiprismatic", "donors": {"F": 2, "H₂O": 5, "OH": 1}, "free_energy_kJ_per_mol": 28}]}, "its_clusters_with_outer_waters": [{"its_form_in_this_cluster": {"form": "[LaF₂(OH)(H₂O)₄]", "spin": "singlet", "shape": "capped octahedral", "donors": {"F": 2, "H₂O": 4, "OH": 1}}, "hydrogen_bonds_given_to_the_outer_waters": 7, "hydrogen_bonds_taken_from_them": 9, "ωB97M-V_charge_on_them_e": -0.18, "B3LYP-D4_bonds_to_the_centre_Å": {"F": [2.339, 2.478], "OH": [2.446], "H₂O": [2.643, 2.657, 2.69, 2.719]}, "ωB97M-V_chemical_potential_less_that_with_no_outer_waters_kJ_per_mol": -52.8}], "the_first_cluster's_B3LYP-D4_atoms_Å": "La 0.000 0.000 0.000; F -0.242 -1.834 1.431; F -0.711 -1.572 -1.779; O -2.182 1.125 -1.017; O 0.739 1.326 -2.256; O -3.642 -0.887 0.288; O -1.100 1.354 2.048; O 2.299 -1.230 -0.435; O 1.651 1.663 0.701; H 2.403 1.775 0.101; H 2.813 -0.629 -1.026; H 0.191 0.966 -2.992; H -2.194 1.148 -1.986; H -3.471 -1.704 -0.234; H -0.782 2.255 1.825; H 2.101 -2.027 -0.980; H 0.540 2.294 -2.194; H -2.373 2.049 -0.709; H -3.185 -0.172 -0.203; H -2.081 1.470 2.146; O -0.819 -0.133 -3.995; H -0.881 -0.744 -3.220; H -1.723 0.180 -4.148; O -2.824 -3.059 -1.218; H -3.324 -3.223 -2.031; H -2.027 -2.545 -1.501; O 0.258 0.858 4.378; H -0.251 1.136 5.154; H -0.327 1.032 3.598; O -3.688 2.135 2.230; H -3.528 2.711 1.454; H -4.434 1.540 1.980; O 0.888 -1.843 3.830; H 0.475 -1.880 2.933; H 0.695 -0.930 4.130; O -2.577 3.563 0.076; H -2.834 4.328 -0.460; H -1.645 3.727 0.363; O 0.270 4.006 -1.929; H -0.597 4.268 -2.276; H 0.174 4.051 -0.949; O 1.284 -3.312 -1.957; H 0.489 -2.726 -2.001; H 1.615 -3.362 -2.866; O -5.672 0.293 1.591; H -6.342 0.608 0.966; H -5.034 -0.235 1.046; O 3.383 0.698 -2.080; H 3.754 0.419 -2.930; H 2.455 0.980 -2.277; O 2.326 2.367 3.185; H 1.679 1.870 3.729; H 2.119 2.076 2.246; O 0.057 3.704 0.815; H 0.733 2.943 0.729; H 0.417 4.281 1.527; O 1.358 4.908 2.963; H 1.733 4.003 3.138; H 0.800 5.103 3.731"}], "run_times": ["a search by a learned potential (OrbMol-v2, with a cheap continuum), with single points by B3LYP-D4 in C-PCM water in PySCF, 2 runs (3 to 24 atoms): 18 to 240 s each on 8 vCPUs (AMD EPYC).", "relaxation of the likeliest forms by B3LYP-D4 in C-PCM water, in PySCF, 5 runs (18 to 24 atoms): 479 to 1,101 s each on 8 vCPUs (AMD EPYC, Intel Xeon).", "a search by a learned potential (OrbMol-v2, with a cheap continuum), with single points and forces by B3LYP-D4 in C-PCM water in PySCF, 2 runs (23 to 24 atoms): 375 to 379 s each on 8 vCPUs (AMD EPYC).", "a search by a learned potential (OrbMol-v2, with a cheap continuum and a closed-shell stand-in for the centre), with single points by B3LYP-D4 in C-PCM water in PySCF (24 atoms): 527 s on 8 vCPUs (AMD EPYC).", "a search by a learned potential (OrbMol-v2, with a cheap continuum and a closed-shell stand-in for the centre), with single points and forces by B3LYP-D4 in C-PCM water in PySCF, 2 runs (23 to 24 atoms): 614 to 652 s each on 8 vCPUs (AMD EPYC).", "relaxation of the likeliest forms by B3LYP-D4 in C-PCM water, in PySCF, 2 runs (3 to 12 atoms): 17 to 143 s each on 4 vCPUs (AMD EPYC).", "vibrations by B3LYP-D4 in C-PCM water, in PySCF, 2 runs (3 to 11 atoms): 5 to 251 s each on 4 vCPUs (AMD EPYC).", "def2-TZVPD single points in PySCF, in four functionals in SMD water, and in ωB97M-V also in C-PCM and a vacuum, 15 runs (3 to 24 atoms): 11 to 906 s each on 4 vCPUs (AMD EPYC, Intel Xeon).", "vibrations by B3LYP-D4 in C-PCM water, in PySCF, 5 runs (14 to 21 atoms): 216 to 429 s each on 16 vCPUs (AMD EPYC, Intel Xeon).", "a search for forms with more bound waters by a learned potential (OrbMol-v2, with a cheap continuum), with single points by B3LYP-D4 in C-PCM water in PySCF, 2 runs (23 to 24 atoms): 74 to 85 s each on 8 vCPUs (AMD EPYC).", "a search of outer waters by a learned potential (OrbMol-v2, with a cheap continuum), 5 runs (50 to 60 atoms): 681 to 1,417 s each on 32 vCPUs (AMD EPYC, Intel Xeon).", "relaxation with outer waters by B3LYP-D4 in C-PCM water, in PySCF, 10 runs (50 to 60 atoms): 634 to 1,625 s each on 16 vCPUs (AMD EPYC, Intel Xeon).", "a search of outer waters by a learned potential (OrbMol-v2, with a cheap continuum), with a closed-shell stand-in for the centre, 5 runs (50 to 60 atoms): 806 to 2,095 s each on 32 vCPUs (AMD EPYC, Intel Xeon).", "def2-TZVPD single points in PySCF, in three functionals in SMD water, 4 runs (56 to 60 atoms): 732 to 1,102 s each on 32 vCPUs (AMD EPYC).", "vibrations with outer waters by B3LYP-D4 in C-PCM water, in PySCF, 6 runs (57 to 59 atoms): 1,658 to 2,425 s each on 32 vCPUs (AMD EPYC).", "def2-TZVPD single points in PySCF, in three functionals in SMD water (50 atoms): 757 s on 16 vCPUs (AMD EPYC)."]}